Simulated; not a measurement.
{"formula": "Fr2CuCl5", "space_group": "I4mm", "property": "effective masses", "method": {"name": "r²SCAN+rVV10 without spin–orbit coupling or phonons, as the bare bands' conductivity masses, averaged over each edge's carriers at 300 K", "program": "The DFT code and BoltzTraP2 26.3.1"}, "notes": ["A carrier's mass is the harmonic mean over directions.", "The distance to the next band is the least at one k-point, among the states within 0.1 eV of the edge.", "Spin–orbit coupling on its heavy atoms can change the masses markedly.", "Values are capped at 50 mₑ. A heavier mass is only rough, and the interpolation's noise can make it far too light.", "Coordinates of k are in the reciprocal axes of the conventional cell.", "The remaining notes are on the crystal's structure and ground state.", "Nearly all the compounds of Fr from which the hull is built are copies of like elements' compounds, so a missing competing phase is likelier than usual.", "r²SCAN binds monovalent Cu in halides too weakly against divalent Cu and the metal, by 0.3 to 0.5 eV for each Cu atom in our tests against measurement. So it makes the real CuCl, CuBr and CuI unstable, and halides with less Cu too stable."], "caution": "Some of these results are doubtful; see the notes after them.", "structure": {"cell": {"a": 7.157, "c": 10.221}, "sites": [["Fr", "4b", 0, 0.5, 0], ["Cu", "2a", 0, 0, 0.2258], ["Cl", "2a", 0, 0, 0.9706], ["Cl", "8c", 0.2168, 0.2168, 0.2525]], "relaxed_in": "r²SCAN+rVV10", "starting_structure": "a guess, made by putting other elements into another crystal's structure, with its cell estimated from like compounds, by learned potentials and a fit to DFT's volumes"}, "values": {"electron_mass_mₑ": 7.8, "electron_masses_by_direction_mₑ": {"in the ab plane": 5.3, "along c": "over 50"}, "electron_density_of_states_mass_mₑ": 9.8, "effective_density_of_conduction_states_at_300_K_per_cm3": 7.7e+20, "conduction_bottom_at": "zone-boundary point k = (0.5, 0.5, 0.5)", "distance_to_the_next_conduction_band_eV": 4.42, "hole_mass_mₑ": 2.4, "hole_masses_by_direction_mₑ": {"in the ab plane": 3.2, "along c": 1.5}, "hole_density_of_states_mass_mₑ": 2.5, "effective_density_of_valence_states_at_300_K_per_cm3": 9.7e+19, "valence_top_at": "Γ", "distance_to_the_next_valence_band_eV": 0.25}, "ground_state": {"method": "r²SCAN+rVV10", "program": "dft", "energy_above_hull_meV_per_atom": 40, "magnetic_order": "none"}, "notes_on_the_results": {"notes": ["Electrons, whose edge lies at the zone-boundary point k = (0.5, 0.5, 0.5): 5.31 mₑ in the ab plane and 130 along c, with a harmonic mean of 7.80. Their density-of-states mass, with all bands and valleys, is 9.84 mₑ. At the edge's own wavevector, the next band lies 5.89 eV higher. Among the states within 0.1 eV of the edge, that vertical distance falls to about 4.42 eV.", "The gap of these bands, 0.37 eV, is well under HSE06's with spin–orbit coupling, 1.04, but HSE06 can overstate the gaps of such compounds, so either may be the nearer.", "The remaining notes are on the crystal's structure and ground state.", "In r²SCAN+rVV10, a gap as narrow as this crystal's is often half the real one, or less."], "on_the_method": {"known_error": "We have no test on bands as narrow as its electrons', whose masses depend strongly on the functional, and whose real carriers often hop as small polarons."}}, "run_times": {"this_property": ["r²SCAN+rVV10 single point with band energies, 2 runs (8 atoms, 5×5×5 k-mesh): 59 s (bands at 27 k-points) and 1.9 min (bands at 58 k-points) on 4 vCPUs (Intel Xeon).", "r²SCAN+rVV10 single point with band energies, 3 runs (8 atoms, 5×5×5 k-mesh): from 41 s (bands at 161 k-points) to 65 s (bands at 320 k-points) on 16 vCPUs (Intel Xeon), summing to 2.6 min.", "BoltzTraP2, band interpolation and Boltzmann transport (8 atoms, 4 bands, 206 irreducible k-points): 5 s on 4 vCPUs (AMD EPYC).", "Together these used 54 vCPU-minutes."]}}